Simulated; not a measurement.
{"series": "Ions by the loss of X from As(OiPr)X2, in the gas", "what_changes": "the ligand X", "about": "These values are gathered from the members' own records, and the series may have further members that aren't given here. A pair of members is compared in the methods that have both. The methods disagree on it if two put it in opposite orders, each by more than any stated margin, and it's otherwise too close to tell if one is within that margin. Signs are counted likewise. A percentage is null where the mean size is within the margin. Agreement between methods doesn't show that they're right.", "quantities": [{"quantity": "the threshold at 0 K of dissociative attachment, with the electron on what is lost, in eV", "methods_and_checks": ["A threshold is the least energy that an electron has to bring for the parts at rest, with no barrier or resonance calculated, and a negative one means that the step gives out energy. Single points in PySCF, in a triple-zeta basis with diffuse functions (quadruple zeta for CCSD(T)), on ωB97X-D3(BJ) structures, with a shared spin–orbit shift and, unless the value is vertical, zero-point energy. A member may never have been made. Each ion has the lowest form that any start reached. Other isomers weren't searched for, and may lie lower. Thresholds of attachment aren't checked against measurements."], "members": [{"member": "e⁻ + AsH2(OiPr) → AsH(OiPr) + H⁻ (X = H)", "ωB97M-V": 2.14, "PBE0-D3(BJ)": 2.24, "r²SCAN-D4": 2.15, "B2GP-PLYP-D3(BJ)": 2.33, "CCSD(T)": 2.22}, {"member": "e⁻ + AsMe2(OiPr) → AsMe(OiPr) + CH3⁻ (X = Me)", "ωB97M-V": 2.63, "PBE0-D3(BJ)": 2.69, "r²SCAN-D4": 2.57, "B2GP-PLYP-D3(BJ)": 2.65, "CCSD(T)": 2.64}, {"member": "e⁻ + AsCl2(OiPr) → AsCl(OiPr) + Cl⁻ (X = Cl)", "ωB97M-V": -0.18, "PBE0-D3(BJ)": -0.13, "r²SCAN-D4": -0.16, "B2GP-PLYP-D3(BJ)": -0.15, "CCSD(T)": -0.13}], "agreement": {"margin": 0.05, "all methods": {"on_each_member's_sign": {"agree": 3, "disagree": 0}, "on_each_pair's_order": {"agree": 3, "disagree": 0}}, "PBE0-D3(BJ) against ωB97M-V": {"on_each_member's_sign": {"agree": 3, "disagree": 0}, "on_each_pair's_order": {"agree": 3, "disagree": 0}, "mean_difference": 0.07, "mean_absolute_difference_as_percent_of_the_mean_size": 4.2, "mean_absolute_difference_in_changes_between_members_as_percent_of_their_mean_size": 1.8}, "r²SCAN-D4 against ωB97M-V": {"on_each_member's_sign": {"agree": 3, "disagree": 0}, "on_each_pair's_order": {"agree": 3, "disagree": 0}, "mean_difference": -0.01, "mean_absolute_difference_as_percent_of_the_mean_size": 1.8, "mean_absolute_difference_in_changes_between_members_as_percent_of_their_mean_size": 2.8}, "B2GP-PLYP-D3(BJ) against ωB97M-V": {"on_each_member's_sign": {"agree": 3, "disagree": 0}, "on_each_pair's_order": {"agree": 3, "disagree": 0}, "mean_difference": 0.08, "mean_absolute_difference_as_percent_of_the_mean_size": 4.8, "mean_absolute_difference_in_changes_between_members_as_percent_of_their_mean_size": 6.0}, "CCSD(T) against ωB97M-V": {"on_each_member's_sign": {"agree": 3, "disagree": 0}, "on_each_pair's_order": {"agree": 3, "disagree": 0}, "mean_difference": 0.0467, "mean_absolute_difference_as_percent_of_the_mean_size": 2.8, "mean_absolute_difference_in_changes_between_members_as_percent_of_their_mean_size": 2.5}}}, {"quantity": "the threshold at 0 K of dissociative ionisation, in eV", "methods_and_checks": ["A threshold is the least energy that an electron has to bring for the parts at rest, with no barrier or resonance calculated, and a negative one means that the step gives out energy. Single points in PySCF, in a triple-zeta basis with diffuse functions (quadruple zeta for CCSD(T)), on ωB97X-D3(BJ) structures, with a shared spin–orbit shift and, unless the value is vertical, zero-point energy. A member may never have been made. Each ion has the lowest form that any start reached. Other isomers weren't searched for, and may lie lower. The check that follows covers only the members that are marked as within it. On 16 measured thresholds of dissociative ionisation (of halomethanes, three hydrides and three carbonyls), ωB97M-V is off by a mean of 0.25 eV (2.1%), which passes the limit of 3% that was set beforehand, as do its trends."], "members": [{"member": "e⁻ + AsH2(OiPr) → AsH(OiPr)⁺ + H + 2 e⁻ (X = H)", "ωB97M-V": 10.57, "PBE0-D3(BJ)": 10.55, "r²SCAN-D4": 10.56, "B2GP-PLYP-D3(BJ)": 10.46, "CCSD(T)": 10.6}, {"member": "e⁻ + AsMe2(OiPr) → AsMe(OiPr)⁺ + CH3 + 2 e⁻ (X = Me)", "ωB97M-V": 9.78, "PBE0-D3(BJ)": 9.77, "r²SCAN-D4": 9.6, "B2GP-PLYP-D3(BJ)": 9.69, "CCSD(T)": 9.82}, {"member": "e⁻ + AsCl2(OiPr) → AsCl(OiPr)⁺ + Cl + 2 e⁻ (X = Cl)", "ωB97M-V": 10.9, "PBE0-D3(BJ)": 10.94, "r²SCAN-D4": 10.91, "B2GP-PLYP-D3(BJ)": 10.79, "CCSD(T)": 10.87}], "agreement": {"margin": 0.05, "all methods": {"on_each_member's_sign": {"agree": 3, "disagree": 0}, "on_each_pair's_order": {"agree": 3, "disagree": 0}}, "PBE0-D3(BJ) against ωB97M-V": {"on_each_member's_sign": {"agree": 3, "disagree": 0}, "on_each_pair's_order": {"agree": 3, "disagree": 0}, "mean_difference": 0.00333, "mean_absolute_difference_as_percent_of_the_mean_size": 0.2, "mean_absolute_difference_in_changes_between_members_as_percent_of_their_mean_size": 5.4}, "r²SCAN-D4 against ωB97M-V": {"on_each_member's_sign": {"agree": 3, "disagree": 0}, "on_each_pair's_order": {"agree": 3, "disagree": 0}, "mean_difference": -0.06, "mean_absolute_difference_as_percent_of_the_mean_size": 0.6, "mean_absolute_difference_in_changes_between_members_as_percent_of_their_mean_size": 17.0}, "B2GP-PLYP-D3(BJ) against ωB97M-V": {"on_each_member's_sign": {"agree": 3, "disagree": 0}, "on_each_pair's_order": {"agree": 3, "disagree": 0}, "mean_difference": -0.103, "mean_absolute_difference_as_percent_of_the_mean_size": 1.0, "mean_absolute_difference_in_changes_between_members_as_percent_of_their_mean_size": 1.8}, "CCSD(T) against ωB97M-V": {"on_each_member's_sign": {"agree": 3, "disagree": 0}, "on_each_pair's_order": {"agree": 3, "disagree": 0}, "mean_difference": 0.0133, "mean_absolute_difference_as_percent_of_the_mean_size": 0.3, "mean_absolute_difference_in_changes_between_members_as_percent_of_their_mean_size": 6.3}}}, {"quantity": "the threshold at 0 K of dissociative attachment, with the electron on what remains, in eV", "methods_and_checks": ["A threshold is the least energy that an electron has to bring for the parts at rest, with no barrier or resonance calculated, and a negative one means that the step gives out energy. Single points in PySCF, in a triple-zeta basis with diffuse functions (quadruple zeta for CCSD(T)), on ωB97X-D3(BJ) structures, with a shared spin–orbit shift and, unless the value is vertical, zero-point energy. A member may never have been made. Each ion has the lowest form that any start reached. Other isomers weren't searched for, and may lie lower. Thresholds of attachment aren't checked against measurements."], "members": [{"member": "e⁻ + AsH2(OiPr) → AsH(OiPr)⁻ + H (X = H)", "ωB97M-V": 1.87, "PBE0-D3(BJ)": 1.85, "r²SCAN-D4": 1.87, "B2GP-PLYP-D3(BJ)": 1.88, "CCSD(T)": 1.87}, {"member": "e⁻ + AsMe2(OiPr) → AsMe(OiPr)⁻ + CH3 (X = Me)", "ωB97M-V": 1.92, "PBE0-D3(BJ)": 1.94, "r²SCAN-D4": 1.78, "B2GP-PLYP-D3(BJ)": 1.91, "CCSD(T)": 1.88}, {"member": "e⁻ + AsCl2(OiPr) → AsCl(OiPr)⁻ + Cl (X = Cl)", "ωB97M-V": 2.04, "PBE0-D3(BJ)": 2.14, "r²SCAN-D4": 2.18, "B2GP-PLYP-D3(BJ)": 2.07, "CCSD(T)": 2.0}], "agreement": {"margin": 0.05, "all methods": {"on_each_member's_sign": {"agree": 3, "disagree": 0}, "on_each_pair's_order": {"agree": 2, "disagree": 1}}, "PBE0-D3(BJ) against ωB97M-V": {"on_each_member's_sign": {"agree": 3, "disagree": 0}, "on_each_pair's_order": {"agree": 2, "disagree": 0, "too_close_to_tell": 1}, "mean_difference": 0.0333, "mean_absolute_difference_as_percent_of_the_mean_size": 2.4, "mean_absolute_difference_in_changes_between_members_as_percent_of_their_mean_size": 70.6}, "r²SCAN-D4 against ωB97M-V": {"on_each_member's_sign": {"agree": 3, "disagree": 0}, "on_each_pair's_order": {"agree": 2, "disagree": 0, "too_close_to_tell": 1}, "mean_difference": 0.0, "mean_absolute_difference_as_percent_of_the_mean_size": 4.8, "mean_absolute_difference_in_changes_between_members_as_percent_of_their_mean_size": 164.7}, "B2GP-PLYP-D3(BJ) against ωB97M-V": {"on_each_member's_sign": {"agree": 3, "disagree": 0}, "on_each_pair's_order": {"agree": 2, "disagree": 0, "too_close_to_tell": 1}, "mean_difference": 0.01, "mean_absolute_difference_as_percent_of_the_mean_size": 0.9, "mean_absolute_difference_in_changes_between_members_as_percent_of_their_mean_size": 23.5}, "CCSD(T) against ωB97M-V": {"on_each_member's_sign": {"agree": 3, "disagree": 0}, "on_each_pair's_order": {"agree": 2, "disagree": 0, "too_close_to_tell": 1}, "mean_difference": -0.0267, "mean_absolute_difference_as_percent_of_the_mean_size": 1.4, "mean_absolute_difference_in_changes_between_members_as_percent_of_their_mean_size": 23.5}}}]}